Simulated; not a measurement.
{"formula": "Rh12Ir3Cu", "space_group": "P4/mmm", "property": "Bader charges", "method": {"name": "r²SCAN, with Bader's analysis of the density", "program": "our DFT code", "known_error": "In our tests on over 100 crystals, our DFT code's and VASP's mean charges of an element differed by 0.01 e in the median, and by about 0.3 e at most, in perchlorates, where our DFT code's match a calculation with all the electrons."}, "notes": ["Sites are numbered by element in the order of the structure's list, and are given only where an element's atoms differ by 0.05 e or more.", "A Bader charge is not an oxidation state: in a salt it's usually smaller, and in an alloy it also counts how the atoms share the space.", "Our own script averages the atoms' charges, and gives any maximum of the density on a bond between two like atoms of a non-metal or metalloid to those atoms.", "Electrons between the atoms, as in an electride, count as an atom's unless the density has a maximum there.", "The values leave out spin–orbit coupling."], "values": {"mean_charges_e": {"Rh": 0.02, "Ir": -0.16, "Cu": 0.23}, "charges_of_unlike_sites_e": {"Rh1": 0.06, "Rh2": -0.09, "Rh3": 0.06, "Rh4": 0.06, "Rh5": -0.02}, "mean_basin_volumes_Å3": {"Rh": 13.6, "Ir": 15.2, "Cu": 10.6}}, "structure": {"cell": {"a": 3.802, "c": 15.17}, "sites": [["Rh", "1a", 0, 0, 0], ["Rh", "1b", 0, 0, 0.5], ["Rh", "2g", 0, 0, 0.2501], ["Rh", "4i", 0, 0.5, 0.126], ["Rh", "4i", 0, 0.5, 0.3759], ["Ir", "1c", 0.5, 0.5, 0], ["Ir", "2h", 0.5, 0.5, 0.2529], ["Cu", "1d", 0.5, 0.5, 0.5]], "relaxed_in": "r²SCAN", "starting_structure": "a calculated one from the Alexandria database"}, "ground_state": {"method": "r²SCAN", "program": "our DFT code", "energy_above_hull_meV_per_atom": 25, "magnetic_order": "none"}, "run_times": {"this_property": ["Our DFT code, r²SCAN single point with Bader charges (16 atoms, 972 k-points): 44 s on 16 vCPUs (Intel Xeon)."]}}